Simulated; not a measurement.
{"formula": "Ba5Re3O15Cl", "space_group": "P6_3cm", "property": "spin–orbit splittings at the band edges", "method": {"name": "r²SCAN with spin–orbit coupling", "program": "dft", "known_error": "In our tests on 11 semiconductors with no atom heavier than tellurium, r²SCAN's split-off energies were typically 5% under the measured ones (in Carrier and Wei, arXiv:cond-mat/0403409), while its gaps are usually too narrow, and its spin splittings have had only one test against measurement (Sakano et al., arXiv:1205.3005)."}, "notes": ["The bands, and so the gap, were made self-consistent with spin–orbit coupling, with no atom moved.", "Coordinates of k are in the reciprocal axes of the conventional cell.", "The remaining notes are on the crystal's structure and ground state.", "The gap in r²SCAN is typically 20 to 30% too narrow, by our tests."], "values": {"r²SCAN_gap_without_the_coupling_eV": 3.06, "r²SCAN_gap_with_the_coupling_eV": 3.03, "valence_top_at": "K", "conduction_bottom_at": "near k = (0, 0, 0.17)", "valence_spin_splitting_meV": 0, "conduction_spin_splitting_meV": 0}, "structure": {"cell": {"a": 10.963, "c": 7.811}, "sites": [["Ba", "4b", "1/3", "2/3", 0], ["Ba", "6c", 0.2632, 0, 0.2396], ["Re", "6c", 0.3916, 0, 0.7946], ["O", "6c", 0.2965, 0, 0.6165], ["O", "12d", 0.1304, 0.5527, 0.2551], ["O", "12d", 0.1316, 0.3897, 0.9353], ["Cl", "2a", 0, 0, 0.4565]], "relaxed_in": "r²SCAN", "starting_structure": "a calculated one from the Materials Project"}, "ground_state": {"method": "r²SCAN", "program": "dft", "energy_above_hull_meV_per_atom": 0, "magnetic_order": "none"}, "notes_on_the_results": {"notes": ["Without the coupling, neither edge is a threefold level that lies clear of the other bands, so no split-off energy is given.", "Spins at the valence edge: the band's two branches lie within 1 meV of each other. The edge is a valley away from the k-points at which time reversal makes them meet, so it has no linear coefficient. Of such points the band comes nearest to the edge at M, 31 meV lower, near which its branches part by 2αk, with α of 0.08 eV Å along [0 1 0] and next to nothing across it.", "Spins at the conduction edge: the band's two branches lie within 1 meV of each other. The edge lies 0.134 Å⁻¹ from Γ, where time reversal makes them meet, and 1.5 meV lower than the band there. That is more than the splitting, so the edge has been moved by something else, and no linear coefficient describes it."]}, "run_times": {"this_property": ["r²SCAN+SOC single point with band energies (48 atoms, 3×3×3 k-mesh, with a search for the band edges over many further k-points): 7.4 min on 16 vCPUs (Intel Xeon)."]}}